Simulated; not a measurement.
{"formula": "SbAs2P", "space_group": "Pm", "property": "orbital make-up of the electronic states", "method": {"name": "r²SCAN+rVV10, with Löwdin's projections of the states", "program": "our DFT code", "known_error": "In our tests on 61 crystals, our DFT code and VASP agreed within 0.05 eV on a centre and 1 point on a share nine times in ten, but another choice of orbitals often changes a share by 10 to 60% of itself, and typically moves a centre by 0.1 eV, or by 0.3 for an early metal's d and 0.7 for a metal's p."}, "notes": ["Our DFT code projects the states on free atoms' orbitals, made orthogonal by Löwdin's method, and our own script averages over energy, so counts and shares are approximate.", "A shell's centre is the mean energy of the middle 80% of its filled states, over all its element's atoms, and its marks are the means around their 10% and 90% points. Its count includes its share of the bonds, so a formally empty shell has one too.", "Energies are from the Fermi level, and states are counted down to −17 eV. A shell may have gaps between its marks, so its centre is a mean and needn't be a level. Weight in a distant band can pull a mark far out, and the centre too.", "Densities of states are of both spins, and are converged to about 5%, except beside narrow peaks and in dips. Those at the Fermi level are averaged over about 0.1 eV, so beside a steep edge they take in its tail.", "The rest of the states lies in shells that aren't named, such as most elements' outer s, or in no orbital, as between the atoms.", "These states are calculated without spin–orbit coupling, which would split Sb 5p."], "values": {"filled_shells": {"Sb 5s": {"electrons_per_atom": 1.8, "centre_eV": -9.28, "lower_mark_eV": -13.0, "upper_mark_eV": -3.0}, "Sb 5p": {"electrons_per_atom": 2.8, "centre_eV": -4.09, "lower_mark_eV": -10.2, "upper_mark_eV": -1.5}, "As 4s": {"electrons_per_atom": 1.8, "centre_eV": -11.23, "lower_mark_eV": -14.4, "upper_mark_eV": -4.7}, "As 4p": {"electrons_per_atom": 3.2, "centre_eV": -4.07, "lower_mark_eV": -9.6, "upper_mark_eV": -1.5}, "P 3p": {"electrons_per_atom": 3.5, "centre_eV": -3.86, "lower_mark_eV": -8.9, "upper_mark_eV": -1.5}}, "states_at_the_fermi_level_per_eV_per_atom": 0.096, "mean_states_per_eV_per_atom_in_ranges_from_the_fermi_level": {"−1.5 to 0 eV": 0.24, "−0.3 to 0 eV": 0.093, "0 to 0.3 eV": 0.12, "0 to 1.5 eV": 0.41}, "shares_at_the_fermi_level_percent": {"As 4p": 47, "P 3p": 21, "Sb 5p": 13, "As 4s": 8, "Sb 5s": 4, "the rest": 7}, "states_at_the_fermi_level_per_eV_per_atom_of_its_element": {"Sb 5s": 0.016, "Sb 5p": 0.05, "As 4s": 0.015, "As 4p": 0.091, "P 3p": 0.079}}, "structure": {"cell": {"a": 4.388, "b": 3.755, "c": 6.007, "beta": 105.59}, "sites": [["Sb", "1a", 0, 0, 0], ["As", "1a", 0.0346, 0, 0.5583], ["As", "1b", 0.4121, 0.5, 0.5507], ["P", "1b", 0.403, 0.5, 0.1535]], "relaxed_in": "r²SCAN+rVV10", "starting_structure": "a calculated one from the Alexandria database"}, "ground_state": {"method": "r²SCAN+rVV10", "program": "our DFT code", "energy_above_hull_meV_per_atom": 88, "magnetic_order": "none"}, "notes_on_the_results": {"notes": ["Within 1.5 eV of the Fermi level the density of states, per eV and atom and averaged over about 0.1 eV, is highest (0.67) at the upper end of that range. Within 1.5 eV of the Fermi level it is lowest (0.077) at +0.05 eV."]}, "run_times": {"this_property": ["Our DFT code, r²SCAN+rVV10 single point with density of states (4 atoms, 540 k-points, 3,456-point k-mesh for the density of states): 38 s on 16 vCPUs (Intel Xeon)."]}}